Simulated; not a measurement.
{"material": "amorphous Al₀.₈Si₀.₂O₀.₉₇N₀.₄₂ on 4H-SiC", "family": "amorphous insulators on GaN and silicon carbide", "design": {"channel": "4H-SiC", "host": "Al", "guest": "Si", "share": 0.2, "nitrogen": 0.3}, "what": "one periodic stack of amorphous Al₀.₈Si₀.₂O₀.₉₇N₀.₄₂ and 4H-SiC(0001), with two interfaces", "formula": "Al40C120H24N24O56Si130", "method": "Quenched from the melt with the learned potential PET-MAD, and partly relaxed in r²SCAN with the channel's inner planes held. The barriers use this stack's line-up, HSE06 edges for the channel, and dielectric-dependent PBE0 edges for the vibrating glass. The channel is two mirrored halves, whose backs are capped with hydrogen and face each other across a gap.", "check_against_measurements": {"summary": "Barriers for holes were compared with 18 photoemission values from three groups, mostly of simple oxides on GaN. A change of insulator within one group's values was 0.63 eV off, against 1.03 eV for predicting no change, but among the metal oxides alone it was hardly better than predicting no change. Barriers for electrons failed the same check (1.6 eV off, no better than no change), and oxynitrides, the interface's own dipole and the other properties are unchecked.", "properties": {"barrier for holes": {"bar": "missed, with an error in a change of 0.63 eV, where 0.5 was allowed and predicting no change gives 1.03", "least_change_taken_as_resolved": "0.65 eV"}}, "failed": {"barrier for electrons": "an error in a change of 1.63 eV, against a bar of 0.50 and 1.60 for predicting no change"}}, "known_limit": "Against 12 measured cases on GaN and SiC, ten of this method's conduction edges were within about 0.8 eV, as often high as low. MgO's was about 3 eV too low, and that of an oxide of Al and Ti 1.5 eV too high. So a change in the barrier for electrons between insulators was no better than predicting none.", "caveats": ["By our own rule, a cell is partly crystallised if its cations' strongest Bragg peak is over half a perfect crystal's. Glassy ones have 0.15 to 0.4 of it, and some lie between.", "The hybrid's gaps of these glasses can miss those of real films by about 2 eV either way. Silica's is 9.9 eV against a measured 8.9 (Afanas'ev and Stesmans, 2000), and MgO's barriers on GaN are 2.3 eV for holes and 0.1 for electrons, against a measured 1.2 and 2.8 (Supardan and colleagues, 2019)."], "against_photoemission": "This very pair wasn't compared. In the check's Al₂O₃ on 4H-SiC, the insulator's conduction edge over the channel's valence edge is 0.82 eV below one group's measured value, and the barrier for holes is 0.71 eV above one group's measured value. Nitrogen moves the valence edge, and this design may miss by another amount.", "quench_ps": 13.8, "partly_crystallised": false, "strongest_bragg_peak_of_the_cations": 0.204, "barriers_ev": {"electrons": 1.503, "holes": 1.263}, "r2scan_gap_at_one_k_point_ev": 1.004, "largest_force_left_ev_angstrom": 0.041, "structure_from_learned_potential": {"lattice_angstrom": [[9.228, 5.328, 0.0], [-9.228, 5.328, 0.0], [0.0, 0.0, 45.103]], "sites_fractional": [["Si", 0.0004, 0.5077, 0.6093], ["Si", 0.1662, 0.8395, 0.6071], ["Si", 0.0015, 0.004, 0.6076], ["Si", 0.1693, 0.3364, 0.6006], ["Si", 0.3342, 0.6691, 0.6099], ["Si", 0.3423, 0.1766, 0.6104], ["Si", 0.5107, 0.5114, 0.6084], ["Si", 0.6725, 0.8412, 0.6055], ["Si", 0.4992, 0.9987, 0.6076], ["Si", 0.6641, 0.3345, 0.6102], ["Si", 0.8334, 0.6697, 0.6052], ["Si", 0.8298, 0.1688, 0.607], ["C", 0.1686, 0.6717, 0.5949], ["C", 0.3337, 0.0054, 0.5944], ["C", 0.1709, 0.1699, 0.5941], ["C", 0.3376, 0.5038, 0.5948], ["C", 0.4995, 0.8322, 0.5935], ["C", 0.5029, 0.3405, 0.595], ["C", 0.6699, 0.6721, 0.5919], ["C", 0.839, 0.0093, 0.5928], ["C", 0.6655, 0.1692, 0.5936], ["C", 0.8321, 0.5009, 0.5938], ["C", 0.9997, 0.837, 0.5928], ["C", 0.0012, 0.3384, 0.595], ["Si", 0.1672, 0.6682, 0.5524], ["Si", 0.3335, 0.0011, 0.5523], ["Si", 0.1678, 0.1666, 0.5513], ["Si", 0.3351, 0.5013, 0.5515], ["Si", 0.4992, 0.8329, 0.552], ["Si", 0.501, 0.3343, 0.5526], ["Si", 0.6672, 0.667, 0.5509], ["Si", 0.8341, 0.0015, 0.5514], ["Si", 0.6659, 0.1669, 0.552], ["Si", 0.8326, 0.4998, 0.5521], ["Si", 0.9996, 0.8336, 0.5513], ["Si", 0.9994, 0.3342, 0.5515], ["C", 0.1667, 0.5, 0.5379], ["C", 0.3333, 0.8333, 0.5379], ["C", 0.1667, 1.0, 0.5379], ["C", 0.3333, 0.3333, 0.5379], ["C", 0.5, 0.6667, 0.5379], ["C", 0.5, 0.1667, 0.5379], ["C", 0.6667, 0.5, 0.5379], ["C", 0.8333, 0.8333, 0.5379], ["C", 0.6667, 1.0, 0.5379], ["C", 0.8333, 0.3333, 0.5379], ["C", 0.0, 0.6667, 0.5379], ["C", 0.0, 0.1667, 0.5379], ["Si", 0.1667, 0.5, 0.4959], ["Si", 0.3333, 0.8333, 0.4959], ["Si", 0.1667, 1.0, 0.4959], ["Si", 0.3333, 0.3333, 0.4959], ["Si", 0.5, 0.6667, 0.4959], ["Si", 0.5, 0.1667, 0.4959], ["Si", 0.6667, 0.5, 0.4959], ["Si", 0.8333, 0.8333, 0.4959], ["Si", 0.6667, 1.0, 0.4959], ["Si", 0.8333, 0.3333, 0.4959], ["Si", 0.0, 0.6667, 0.4959], ["Si", 0.0, 0.1667, 0.4959], ["C", 0.1667, 0.6667, 0.482], ["C", 0.3333, 0.0, 0.482], ["C", 0.1667, 0.1667, 0.482], ["C", 0.3333, 0.5, 0.482], ["C", 0.5, 0.8333, 0.482], ["C", 0.5, 0.3333, 0.482], ["C", 0.6667, 0.6667, 0.482], ["C", 0.8333, 0.0, 0.482], ["C", 0.6667, 0.1667, 0.482], ["C", 0.8333, 0.5, 0.482], ["C", 0.0, 0.8333, 0.482], ["C", 0.0, 0.3333, 0.482], ["Si", 0.1667, 0.6667, 0.4401], ["Si", 0.3333, 0.0, 0.4401], ["Si", 0.1667, 0.1667, 0.4401], ["Si", 0.3333, 0.5, 0.4401], ["Si", 0.5, 0.8333, 0.4401], ["Si", 0.5, 0.3333, 0.4401], ["Si", 0.6667, 0.6667, 0.4401], ["Si", 0.8333, 0.0, 0.4401], ["Si", 0.6667, 0.1667, 0.4401], ["Si", 0.8333, 0.5, 0.4401], ["Si", 0.0, 0.8333, 0.4401], ["Si", 0.0, 0.3333, 0.4401], ["C", 1.0, 0.5, 0.4263], ["C", 0.1667, 0.8333, 0.4263], ["C", 0.0, 0.0, 0.4263], ["C", 0.1667, 0.3333, 0.4263], ["C", 0.3333, 0.6667, 0.4263], ["C", 0.3333, 0.1667, 0.4263], ["C", 0.5, 0.5, 0.4263], ["C", 0.6667, 0.8333, 0.4263], ["C", 0.5, 1.0, 0.4263], ["C", 0.6667, 0.3333, 0.4263], ["C", 0.8333, 0.6667, 0.4263], ["C", 0.8333, 0.1667, 0.4263], ["Si", 1.0, 0.5, 0.3843], ["Si", 0.1667, 0.8333, 0.3843], ["Si", 0.0, 0.0, 0.3843], ["Si", 0.1667, 0.3333, 0.3843], ["Si", 0.3333, 0.6667, 0.3843], ["Si", 0.3333, 0.1667, 0.3843], ["Si", 0.5, 0.5, 0.3843], ["Si", 0.6667, 0.8333, 0.3843], ["Si", 0.5, 1.0, 0.3843], ["Si", 0.6667, 0.3333, 0.3843], ["Si", 0.8333, 0.6667, 0.3843], ["Si", 0.8333, 0.1667, 0.3843], ["C", 0.1667, 0.6667, 0.3703], ["C", 0.3333, 0.0, 0.3703], ["C", 0.1667, 0.1667, 0.3703], ["C", 0.3333, 0.5, 0.3703], ["C", 0.5, 0.8333, 0.3703], ["C", 0.5, 0.3333, 0.3703], ["C", 0.6667, 0.6667, 0.3703], ["C", 0.8333, 0.0, 0.3703], ["C", 0.6667, 0.1667, 0.3703], ["C", 0.8333, 0.5, 0.3703], ["C", 0.0, 0.8333, 0.3703], ["C", 0.0, 0.3333, 0.3703], ["H", 0.1667, 0.6667, 0.3466], ["H", 0.3333, 0.0, 0.3466], ["H", 0.1667, 0.1667, 0.3466], ["H", 0.3333, 0.5, 0.3466], ["H", 0.5, 0.8333, 0.3466], ["H", 0.5, 0.3333, 0.3466], ["H", 0.6667, 0.6667, 0.3466], ["H", 0.8333, 0.0, 0.3466], ["H", 0.6667, 0.1667, 0.3466], ["H", 0.8333, 0.5, 0.3466], ["H", 0.0, 0.8333, 0.3466], ["H", 0.0, 0.3333, 0.3466], ["Si", 0.9996, 0.5024, 0.0008], ["Si", 0.1669, 0.8287, 0.9987], ["Si", 0.0038, 0.0057, 0.9971], ["Si", 0.1588, 0.3323, 0.9996], ["Si", 0.3304, 0.6659, 0.0015], ["Si", 0.3334, 0.1685, 0.0005], ["Si", 0.4927, 0.4941, 0.0002], ["Si", 0.666, 0.8348, 0.9955], ["Si", 0.4901, 0.9977, 0.9987], ["Si", 0.6618, 0.3356, 0.0007], ["Si", 0.8322, 0.6649, 0.0071], ["Si", 0.8285, 0.1744, 0.9977], ["C", 0.1654, 0.6661, 0.0152], ["C", 0.3273, 0.9974, 0.0143], ["C", 0.1642, 0.1682, 0.0138], ["C", 0.3297, 0.4976, 0.014], ["C", 0.5012, 0.8343, 0.0125], ["C", 0.4988, 0.3353, 0.0153], ["C", 0.6632, 0.6662, 0.0118], ["C", 0.8322, 0.003, 0.0099], ["C", 0.6602, 0.1655, 0.0131], ["C", 0.8315, 0.499, 0.0157], ["C", 0.9993, 0.8346, 0.0123], ["C", 0.9954, 0.3328, 0.0142], ["Si", 0.1668, 0.6667, 0.0562], ["Si", 0.3325, 0.9993, 0.0556], ["Si", 0.1659, 0.1671, 0.0554], ["Si", 0.3321, 0.4986, 0.0559], ["Si", 0.501, 0.8344, 0.055], ["Si", 0.4996, 0.3333, 0.0563], ["Si", 0.6654, 0.6668, 0.0559], ["Si", 0.8331, 0.0014, 0.0541], ["Si", 0.6652, 0.1659, 0.0552], ["Si", 0.8331, 0.4993, 0.0571], ["Si", 0.0011, 0.8346, 0.0558], ["Si", 0.9993, 0.3328, 0.0557], ["C", 0.1667, 0.5, 0.0697], ["C", 0.3333, 0.8333, 0.0697], ["C", 0.1667, 1.0, 0.0697], ["C", 0.3333, 0.3333, 0.0697], ["C", 0.5, 0.6667, 0.0697], ["C", 0.5, 0.1667, 0.0697], ["C", 0.6667, 0.5, 0.0697], ["C", 0.8333, 0.8333, 0.0697], ["C", 0.6667, 1.0, 0.0697], ["C", 0.8333, 0.3333, 0.0697], ["C", 0.0, 0.6667, 0.0697], ["C", 0.0, 0.1667, 0.0697], ["Si", 0.1667, 0.5, 0.1116], ["Si", 0.3333, 0.8333, 0.1116], ["Si", 0.1667, 1.0, 0.1116], ["Si", 0.3333, 0.3333, 0.1116], ["Si", 0.5, 0.6667, 0.1116], ["Si", 0.5, 0.1667, 0.1116], ["Si", 0.6667, 0.5, 0.1116], ["Si", 0.8333, 0.8333, 0.1116], ["Si", 0.6667, 1.0, 0.1116], ["Si", 0.8333, 0.3333, 0.1116], ["Si", 0.0, 0.6667, 0.1116], ["Si", 0.0, 0.1667, 0.1116], ["C", 0.1667, 0.6667, 0.1256], ["C", 0.3333, 0.0, 0.1256], ["C", 0.1667, 0.1667, 0.1256], ["C", 0.3333, 0.5, 0.1256], ["C", 0.5, 0.8333, 0.1256], ["C", 0.5, 0.3333, 0.1256], ["C", 0.6667, 0.6667, 0.1256], ["C", 0.8333, 0.0, 0.1256], ["C", 0.6667, 0.1667, 0.1256], ["C", 0.8333, 0.5, 0.1256], ["C", 0.0, 0.8333, 0.1256], ["C", 0.0, 0.3333, 0.1256], ["Si", 0.1667, 0.6667, 0.1675], ["Si", 0.3333, 0.0, 0.1675], ["Si", 0.1667, 0.1667, 0.1675], ["Si", 0.3333, 0.5, 0.1675], ["Si", 0.5, 0.8333, 0.1675], ["Si", 0.5, 0.3333, 0.1675], ["Si", 0.6667, 0.6667, 0.1675], ["Si", 0.8333, 0.0, 0.1675], ["Si", 0.6667, 0.1667, 0.1675], ["Si", 0.8333, 0.5, 0.1675], ["Si", 0.0, 0.8333, 0.1675], ["Si", 0.0, 0.3333, 0.1675], ["C", 1.0, 0.5, 0.1813], ["C", 0.1667, 0.8333, 0.1813], ["C", 0.0, 0.0, 0.1813], ["C", 0.1667, 0.3333, 0.1813], ["C", 0.3333, 0.6667, 0.1813], ["C", 0.3333, 0.1667, 0.1813], ["C", 0.5, 0.5, 0.1813], ["C", 0.6667, 0.8333, 0.1813], ["C", 0.5, 1.0, 0.1813], ["C", 0.6667, 0.3333, 0.1813], ["C", 0.8333, 0.6667, 0.1813], ["C", 0.8333, 0.1667, 0.1813], ["Si", 1.0, 0.5, 0.2233], ["Si", 0.1667, 0.8333, 0.2233], ["Si", 0.0, 0.0, 0.2233], ["Si", 0.1667, 0.3333, 0.2233], ["Si", 0.3333, 0.6667, 0.2233], ["Si", 0.3333, 0.1667, 0.2233], ["Si", 0.5, 0.5, 0.2233], ["Si", 0.6667, 0.8333, 0.2233], ["Si", 0.5, 1.0, 0.2233], ["Si", 0.6667, 0.3333, 0.2233], ["Si", 0.8333, 0.6667, 0.2233], ["Si", 0.8333, 0.1667, 0.2233], ["C", 0.1667, 0.6667, 0.2373], ["C", 0.3333, 0.0, 0.2373], ["C", 0.1667, 0.1667, 0.2373], ["C", 0.3333, 0.5, 0.2373], ["C", 0.5, 0.8333, 0.2373], ["C", 0.5, 0.3333, 0.2373], ["C", 0.6667, 0.6667, 0.2373], ["C", 0.8333, 0.0, 0.2373], ["C", 0.6667, 0.1667, 0.2373], ["C", 0.8333, 0.5, 0.2373], ["C", 0.0, 0.8333, 0.2373], ["C", 0.0, 0.3333, 0.2373], ["H", 0.1667, 0.6667, 0.261], ["H", 0.3333, 0.0, 0.261], ["H", 0.1667, 0.1667, 0.261], ["H", 0.3333, 0.5, 0.261], ["H", 0.5, 0.8333, 0.261], ["H", 0.5, 0.3333, 0.261], ["H", 0.6667, 0.6667, 0.261], ["H", 0.8333, 0.0, 0.261], ["H", 0.6667, 0.1667, 0.261], ["H", 0.8333, 0.5, 0.261], ["H", 0.0, 0.8333, 0.261], ["H", 0.0, 0.3333, 0.261], ["O", 0.9463, 0.4938, 0.7548], ["Al", 0.6492, 0.7768, 0.9217], ["Al", 0.1286, 0.0538, 0.7318], ["N", 0.7372, 0.5963, 0.7436], ["O", 0.0868, 0.7738, 0.8631], ["O", 0.2943, 0.8335, 0.8113], ["O", 0.8697, 0.3383, 0.6995], ["O", 0.2333, 0.2712, 0.92], ["O", 0.9915, 0.9259, 0.8965], ["O", 0.7284, 0.921, 0.8938], ["O", 0.6912, 0.4868, 0.8023], ["N", 0.4705, 0.6205, 0.9112], ["N", 0.5136, 0.3288, 0.9026], ["O", 0.1791, 0.8381, 0.7474], ["N", 0.9912, 0.2178, 0.8977], ["O", 0.2782, 0.6568, 0.7621], ["N", 0.9847, 0.504, 0.9637], ["O", 0.8183, 0.3707, 0.9141], ["Al", 0.8314, 0.837, 0.8782], ["O", 0.1707, 0.98, 0.7], ["Al", 0.168, 0.5283, 0.8428], ["O", 0.1386, 0.8416, 0.6441], ["O", 0.6621, 0.8614, 0.7429], ["Si", 0.0815, 0.2022, 0.8671], ["Al", 0.8264, 0.3632, 0.8412], ["O", 0.2089, 0.1614, 0.8652], ["Al", 0.8273, 0.336, 0.6622], ["Al", 0.8492, 0.7388, 0.7199], ["Al", 0.1601, 0.7383, 0.7807], ["N", 0.2938, 0.8091, 0.6919], ["O", 0.0243, 0.014, 0.6433], ["N", 0.9935, 0.6886, 0.7018], ["Al", 0.2446, 0.2957, 0.7637], ["Al", 0.5038, 0.3307, 0.9459], ["Al", 0.549, 0.5168, 0.8919], ["O", 0.9784, 0.7231, 0.7902], ["Si", 0.1148, 0.3279, 0.9234], ["Al", 0.9906, 0.6733, 0.6609], ["O", 0.5449, 0.0853, 0.9126], ["N", 0.496, 0.168, 0.8102], ["N", 0.3557, 0.5838, 0.8142], ["Al", 0.3074, 0.5451, 0.7339], ["O", 0.3792, 0.0327, 0.8596], ["N", 0.127, 0.369, 0.7756], ["N", 0.8094, 0.789, 0.8372], ["Al", 0.3157, 0.1337, 0.799], ["O", 0.3242, 0.6439, 0.6451], ["O", 0.9456, 0.9195, 0.7374], ["Al", 0.8321, 0.5638, 0.772], ["O", 0.1561, 0.3468, 0.9627], ["O", 0.5247, 0.5026, 0.8516], ["O", 0.1668, 0.8055, 0.9635], ["N", 0.3506, 0.1839, 0.964], ["Al", 0.3477, 0.5259, 0.9441], ["O", 0.547, 0.5519, 0.644], ["Al", 0.7838, 0.0113, 0.6675], ["O", 0.8221, 0.1723, 0.644], ["O", 0.6666, 0.8215, 0.9594], ["Al", 0.933, 0.3286, 0.7731], ["O", 0.922, 0.1024, 0.6916], ["Al", 0.5642, 0.4364, 0.7342], ["Al", 0.9868, 0.5096, 0.7159], ["Al", 0.4666, 0.9626, 0.6805], ["O", 0.1828, 0.367, 0.8499], ["N", 0.6576, 0.3249, 0.648], ["O", 0.7244, 0.6754, 0.8993], ["Al", 0.2784, 0.6353, 0.6826], ["Si", 0.6328, 0.3032, 0.7916], ["O", 0.4651, 0.9818, 0.9631], ["Al", 0.3592, 0.4282, 0.8303], ["O", 0.3062, 0.6884, 0.8608], ["O", 0.9996, 0.4653, 0.8595], ["N", 0.7098, 0.201, 0.864], ["N", 0.9829, 0.5093, 0.6466], ["Al", 0.1411, 0.6453, 0.9421], ["O", 0.0301, 0.0165, 0.9615], ["Al", 0.0011, 0.2575, 0.7132], ["Si", 0.2243, 0.5352, 0.7887], ["Al", 0.9618, 0.8662, 0.8074], ["O", 0.5888, 0.3133, 0.7579], ["O", 0.3978, 0.4494, 0.7462], ["O", 0.153, 0.9807, 0.8159], ["Si", 0.3986, 0.9724, 0.9298], ["O", 0.5231, 0.3792, 0.6966], ["Si", 0.1722, 0.8251, 0.7116], ["Al", 0.6476, 0.2591, 0.8976], ["O", 0.2442, 0.1218, 0.7628], ["Al", 0.1925, 0.1058, 0.9408], ["O", 0.4377, 0.6675, 0.7073], ["O", 0.0312, 0.6711, 0.9132], ["Al", 0.7065, 0.5831, 0.8356], ["N", 0.7983, 0.3155, 0.8012], ["O", 0.4947, 0.1275, 0.6917], ["O", 0.1085, 0.5698, 0.8068], ["Al", 0.419, 0.7731, 0.8266], ["O", 0.3305, 0.8038, 0.9181], ["N", 0.5953, 0.9316, 0.8297], ["Al", 0.7699, 0.9423, 0.8251], ["O", 0.9178, 0.0913, 0.8494], ["O", 0.1413, 0.2225, 0.7278], ["Al", 0.1009, 0.8528, 0.901], ["Al", 0.8061, 0.1085, 0.8817], ["O", 0.3241, 0.303, 0.8026], ["O", 0.882, 0.1774, 0.7482], ["Al", 0.1757, 0.0227, 0.6614], ["Al", 0.3332, 0.6635, 0.8981], ["O", 0.3177, 0.65, 0.9656], ["Si", 0.6079, 0.7995, 0.7104], ["O", 0.4775, 0.4832, 0.9628], ["N", 0.7049, 0.8505, 0.642], ["N", 0.1489, 0.4842, 0.7084], ["Al", 0.5526, 0.0802, 0.8387], ["O", 0.8311, 0.6768, 0.6437], ["O", 0.7963, 0.5109, 0.8574], ["N", 0.7192, 0.7463, 0.6934], ["O", 0.8275, 0.2131, 0.9619], ["N", 0.1856, 0.5084, 0.9183], ["Al", 0.2253, 0.8984, 0.8401], ["Al", 0.3451, 0.1506, 0.8859], ["Si", 0.5066, 0.26, 0.6723], ["Si", 0.829, 0.3658, 0.9499], ["N", 0.2638, 0.0104, 0.9161], ["O", 0.616, 0.9353, 0.6902], ["O", 0.8744, 0.9647, 0.7918], ["N", 0.3455, 0.1802, 0.6485], ["Al", 0.9631, 0.5888, 0.8787], ["Al", 0.8367, 0.9915, 0.7537], ["O", 0.4925, 0.981, 0.6424], ["Si", 0.6895, 0.6998, 0.6577], ["N", 0.6737, 0.3591, 0.9631]]}, "structure_after_r2scan": {"lattice_angstrom": [[9.228, 5.328, 0.0], [-9.228, 5.328, 0.0], [0.0, 0.0, 45.103]], "sites_fractional": [["Si", 0.9999, 0.5046, 0.6092], ["Si", 0.1662, 0.8366, 0.6071], ["Si", 0.0028, 0.0021, 0.6078], ["Si", 0.169, 0.3346, 0.6009], ["Si", 0.3341, 0.6665, 0.6099], ["Si", 0.3426, 0.1745, 0.6107], ["Si", 0.5106, 0.5091, 0.6084], ["Si", 0.6727, 0.8388, 0.6059], ["Si", 0.4993, 0.9962, 0.6079], ["Si", 0.6643, 0.3324, 0.6104], ["Si", 0.8339, 0.6678, 0.6052], ["Si", 0.8296, 0.166, 0.6069], ["C", 0.1687, 0.6694, 0.5949], ["C", 0.3339, 0.0033, 0.5946], ["C", 0.1715, 0.1687, 0.5942], ["C", 0.3376, 0.502, 0.5947], ["C", 0.4999, 0.8306, 0.5936], ["C", 0.5031, 0.3386, 0.595], ["C", 0.6702, 0.6704, 0.5919], ["C", 0.8392, 0.0068, 0.593], ["C", 0.6652, 0.1672, 0.5937], ["C", 0.8321, 0.4992, 0.5938], ["C", 0.0001, 0.835, 0.5928], ["C", 0.0006, 0.3359, 0.5948], ["Si", 0.1672, 0.6678, 0.5525], ["Si", 0.3336, 0.0007, 0.5525], ["Si", 0.1678, 0.1665, 0.5515], ["Si", 0.335, 0.5008, 0.5515], ["Si", 0.4993, 0.8326, 0.5521], ["Si", 0.501, 0.334, 0.5527], ["Si", 0.6673, 0.6667, 0.5511], ["Si", 0.8341, 0.0011, 0.5516], ["Si", 0.6658, 0.1664, 0.5522], ["Si", 0.8325, 0.4995, 0.5521], ["Si", 0.9995, 0.8333, 0.5514], ["Si", 0.9994, 0.3337, 0.5515], ["C", 0.1667, 0.5, 0.5379], ["C", 0.3333, 0.8333, 0.5379], ["C", 0.1667, 1.0, 0.5379], ["C", 0.3333, 0.3333, 0.5379], ["C", 0.5, 0.6667, 0.5379], ["C", 0.5, 0.1667, 0.5379], ["C", 0.6667, 0.5, 0.5379], ["C", 0.8333, 0.8333, 0.5379], ["C", 0.6667, 1.0, 0.5379], ["C", 0.8333, 0.3333, 0.5379], ["C", 0.0, 0.6667, 0.5379], ["C", 0.0, 0.1667, 0.5379], ["Si", 0.1667, 0.5, 0.4959], ["Si", 0.3333, 0.8333, 0.4959], ["Si", 0.1667, 1.0, 0.4959], ["Si", 0.3333, 0.3333, 0.4959], ["Si", 0.5, 0.6667, 0.4959], ["Si", 0.5, 0.1667, 0.4959], ["Si", 0.6667, 0.5, 0.4959], ["Si", 0.8333, 0.8333, 0.4959], ["Si", 0.6667, 1.0, 0.4959], ["Si", 0.8333, 0.3333, 0.4959], ["Si", 0.0, 0.6667, 0.4959], ["Si", 0.0, 0.1667, 0.4959], ["C", 0.1667, 0.6667, 0.482], ["C", 0.3333, 0.0, 0.482], ["C", 0.1667, 0.1667, 0.482], ["C", 0.3333, 0.5, 0.482], ["C", 0.5, 0.8333, 0.482], ["C", 0.5, 0.3333, 0.482], ["C", 0.6667, 0.6667, 0.482], ["C", 0.8333, 0.0, 0.482], ["C", 0.6667, 0.1667, 0.482], ["C", 0.8333, 0.5, 0.482], ["C", 0.0, 0.8333, 0.482], ["C", 0.0, 0.3333, 0.482], ["Si", 0.1667, 0.6667, 0.4401], ["Si", 0.3333, 0.0, 0.4401], ["Si", 0.1667, 0.1667, 0.4401], ["Si", 0.3333, 0.5, 0.4401], ["Si", 0.5, 0.8333, 0.4401], ["Si", 0.5, 0.3333, 0.4401], ["Si", 0.6667, 0.6667, 0.4401], ["Si", 0.8333, 0.0, 0.4401], ["Si", 0.6667, 0.1667, 0.4401], ["Si", 0.8333, 0.5, 0.4401], ["Si", 0.0, 0.8333, 0.4401], ["Si", 0.0, 0.3333, 0.4401], ["C", 1.0, 0.5, 0.4263], ["C", 0.1667, 0.8333, 0.4263], ["C", 0.0, 0.0, 0.4263], ["C", 0.1667, 0.3333, 0.4263], ["C", 0.3333, 0.6667, 0.4263], ["C", 0.3333, 0.1667, 0.4263], ["C", 0.5, 0.5, 0.4263], ["C", 0.6667, 0.8333, 0.4263], ["C", 0.5, 1.0, 0.4263], ["C", 0.6667, 0.3333, 0.4263], ["C", 0.8333, 0.6667, 0.4263], ["C", 0.8333, 0.1667, 0.4263], ["Si", 1.0, 0.5, 0.3843], ["Si", 0.1667, 0.8333, 0.3843], ["Si", 0.0, 0.0, 0.3843], ["Si", 0.1667, 0.3333, 0.3843], ["Si", 0.3333, 0.6667, 0.3843], ["Si", 0.3333, 0.1667, 0.3843], ["Si", 0.5, 0.5, 0.3843], ["Si", 0.6667, 0.8333, 0.3843], ["Si", 0.5, 1.0, 0.3843], ["Si", 0.6667, 0.3333, 0.3843], ["Si", 0.8333, 0.6667, 0.3843], ["Si", 0.8333, 0.1667, 0.3843], ["C", 0.1667, 0.6667, 0.3703], ["C", 0.3333, 0.0, 0.3703], ["C", 0.1667, 0.1667, 0.3703], ["C", 0.3333, 0.5, 0.3703], ["C", 0.5, 0.8333, 0.3703], ["C", 0.5, 0.3333, 0.3703], ["C", 0.6667, 0.6667, 0.3703], ["C", 0.8333, 0.0, 0.3703], ["C", 0.6667, 0.1667, 0.3703], ["C", 0.8333, 0.5, 0.3703], ["C", 0.0, 0.8333, 0.3703], ["C", 0.0, 0.3333, 0.3703], ["H", 0.1667, 0.6667, 0.3466], ["H", 0.3333, 0.0, 0.3466], ["H", 0.1667, 0.1667, 0.3466], ["H", 0.3333, 0.5, 0.3466], ["H", 0.5, 0.8333, 0.3466], ["H", 0.5, 0.3333, 0.3466], ["H", 0.6667, 0.6667, 0.3466], ["H", 0.8333, 0.0, 0.3466], ["H", 0.6667, 0.1667, 0.3466], ["H", 0.8333, 0.5, 0.3466], ["H", 0.0, 0.8333, 0.3466], ["H", 0.0, 0.3333, 0.3466], ["Si", 0.9998, 0.4999, 0.0011], ["Si", 0.167, 0.8257, 0.9988], ["Si", 0.0048, 0.0033, 0.9972], ["Si", 0.1597, 0.33, 0.9998], ["Si", 0.3305, 0.6632, 0.0016], ["Si", 0.334, 0.1657, 0.0006], ["Si", 0.4936, 0.4918, 0.0006], ["Si", 0.6662, 0.8315, 0.9957], ["Si", 0.4907, 0.9949, 0.999], ["Si", 0.6624, 0.3332, 0.0009], ["Si", 0.8324, 0.6629, 0.0069], ["Si", 0.8292, 0.1718, 0.998], ["C", 0.1659, 0.6639, 0.0153], ["C", 0.3278, 0.9952, 0.0143], ["C", 0.1651, 0.1664, 0.0139], ["C", 0.3304, 0.4958, 0.0142], ["C", 0.5013, 0.8317, 0.0125], ["C", 0.4991, 0.3329, 0.0154], ["C", 0.6636, 0.6641, 0.0122], ["C", 0.8327, 0.0007, 0.0098], ["C", 0.6605, 0.1629, 0.0132], ["C", 0.8318, 0.4975, 0.0158], ["C", 0.9996, 0.8326, 0.0124], ["C", 0.9962, 0.3307, 0.0144], ["Si", 0.1669, 0.6663, 0.0562], ["Si", 0.3324, 0.9987, 0.0555], ["Si", 0.1659, 0.1668, 0.0554], ["Si", 0.3321, 0.4982, 0.0559], ["Si", 0.501, 0.8339, 0.0549], ["Si", 0.4995, 0.3329, 0.0563], ["Si", 0.6655, 0.6663, 0.0559], ["Si", 0.8332, 0.0009, 0.054], ["Si", 0.665, 0.1653, 0.0552], ["Si", 0.8331, 0.4992, 0.0571], ["Si", 0.0009, 0.834, 0.0557], ["Si", 0.9995, 0.3324, 0.0557], ["C", 0.1667, 0.5, 0.0697], ["C", 0.3333, 0.8333, 0.0697], ["C", 0.1667, 1.0, 0.0697], ["C", 0.3333, 0.3333, 0.0697], ["C", 0.5, 0.6667, 0.0697], ["C", 0.5, 0.1667, 0.0697], ["C", 0.6667, 0.5, 0.0697], ["C", 0.8333, 0.8333, 0.0697], ["C", 0.6667, 1.0, 0.0697], ["C", 0.8333, 0.3333, 0.0697], ["C", 0.0, 0.6667, 0.0697], ["C", 0.0, 0.1667, 0.0697], ["Si", 0.1667, 0.5, 0.1116], ["Si", 0.3333, 0.8333, 0.1116], ["Si", 0.1667, 1.0, 0.1116], ["Si", 0.3333, 0.3333, 0.1116], ["Si", 0.5, 0.6667, 0.1116], ["Si", 0.5, 0.1667, 0.1116], ["Si", 0.6667, 0.5, 0.1116], ["Si", 0.8333, 0.8333, 0.1116], ["Si", 0.6667, 1.0, 0.1116], ["Si", 0.8333, 0.3333, 0.1116], ["Si", 0.0, 0.6667, 0.1116], ["Si", 0.0, 0.1667, 0.1116], ["C", 0.1667, 0.6667, 0.1256], ["C", 0.3333, 0.0, 0.1256], ["C", 0.1667, 0.1667, 0.1256], ["C", 0.3333, 0.5, 0.1256], ["C", 0.5, 0.8333, 0.1256], ["C", 0.5, 0.3333, 0.1256], ["C", 0.6667, 0.6667, 0.1256], ["C", 0.8333, 0.0, 0.1256], ["C", 0.6667, 0.1667, 0.1256], ["C", 0.8333, 0.5, 0.1256], ["C", 0.0, 0.8333, 0.1256], ["C", 0.0, 0.3333, 0.1256], ["Si", 0.1667, 0.6667, 0.1675], ["Si", 0.3333, 0.0, 0.1675], ["Si", 0.1667, 0.1667, 0.1675], ["Si", 0.3333, 0.5, 0.1675], ["Si", 0.5, 0.8333, 0.1675], ["Si", 0.5, 0.3333, 0.1675], ["Si", 0.6667, 0.6667, 0.1675], ["Si", 0.8333, 0.0, 0.1675], ["Si", 0.6667, 0.1667, 0.1675], ["Si", 0.8333, 0.5, 0.1675], ["Si", 0.0, 0.8333, 0.1675], ["Si", 0.0, 0.3333, 0.1675], ["C", 1.0, 0.5, 0.1813], ["C", 0.1667, 0.8333, 0.1813], ["C", 0.0, 0.0, 0.1813], ["C", 0.1667, 0.3333, 0.1813], ["C", 0.3333, 0.6667, 0.1813], ["C", 0.3333, 0.1667, 0.1813], ["C", 0.5, 0.5, 0.1813], ["C", 0.6667, 0.8333, 0.1813], ["C", 0.5, 1.0, 0.1813], ["C", 0.6667, 0.3333, 0.1813], ["C", 0.8333, 0.6667, 0.1813], ["C", 0.8333, 0.1667, 0.1813], ["Si", 1.0, 0.5, 0.2233], ["Si", 0.1667, 0.8333, 0.2233], ["Si", 0.0, 0.0, 0.2233], ["Si", 0.1667, 0.3333, 0.2233], ["Si", 0.3333, 0.6667, 0.2233], ["Si", 0.3333, 0.1667, 0.2233], ["Si", 0.5, 0.5, 0.2233], ["Si", 0.6667, 0.8333, 0.2233], ["Si", 0.5, 1.0, 0.2233], ["Si", 0.6667, 0.3333, 0.2233], ["Si", 0.8333, 0.6667, 0.2233], ["Si", 0.8333, 0.1667, 0.2233], ["C", 0.1667, 0.6667, 0.2373], ["C", 0.3333, 0.0, 0.2373], ["C", 0.1667, 0.1667, 0.2373], ["C", 0.3333, 0.5, 0.2373], ["C", 0.5, 0.8333, 0.2373], ["C", 0.5, 0.3333, 0.2373], ["C", 0.6667, 0.6667, 0.2373], ["C", 0.8333, 0.0, 0.2373], ["C", 0.6667, 0.1667, 0.2373], ["C", 0.8333, 0.5, 0.2373], ["C", 0.0, 0.8333, 0.2373], ["C", 0.0, 0.3333, 0.2373], ["H", 0.1667, 0.6667, 0.261], ["H", 0.3333, 0.0, 0.261], ["H", 0.1667, 0.1667, 0.261], ["H", 0.3333, 0.5, 0.261], ["H", 0.5, 0.8333, 0.261], ["H", 0.5, 0.3333, 0.261], ["H", 0.6667, 0.6667, 0.261], ["H", 0.8333, 0.0, 0.261], ["H", 0.6667, 0.1667, 0.261], ["H", 0.8333, 0.5, 0.261], ["H", 0.0, 0.8333, 0.261], ["H", 0.0, 0.3333, 0.261], ["O", 0.949, 0.4817, 0.7548], ["Al", 0.6496, 0.7665, 0.922], ["Al", 0.129, 0.0441, 0.7316], ["N", 0.7404, 0.5847, 0.744], ["O", 0.0922, 0.7653, 0.8633], ["O", 0.2985, 0.8219, 0.8113], ["O", 0.8721, 0.3302, 0.6994], ["O", 0.2359, 0.2652, 0.9205], ["O", 0.9928, 0.9131, 0.8973], ["O", 0.7315, 0.9105, 0.8943], ["O", 0.6954, 0.4746, 0.8026], ["N", 0.4706, 0.6098, 0.9117], ["N", 0.5157, 0.3186, 0.9028], ["O", 0.1802, 0.8221, 0.7475], ["N", 0.993, 0.207, 0.8979], ["O", 0.2841, 0.6427, 0.7619], ["N", 0.9854, 0.5002, 0.964], ["O", 0.821, 0.3645, 0.9143], ["Al", 0.8338, 0.8252, 0.8787], ["O", 0.1724, 0.9699, 0.7002], ["Al", 0.1738, 0.5171, 0.8426], ["O", 0.1388, 0.8359, 0.6442], ["O", 0.6644, 0.8524, 0.743], ["Si", 0.084, 0.1905, 0.8674], ["Al", 0.8311, 0.3534, 0.8412], ["O", 0.2104, 0.1479, 0.8659], ["Al", 0.8282, 0.3306, 0.6624], ["Al", 0.8497, 0.7268, 0.7201], ["Al", 0.1635, 0.726, 0.7812], ["N", 0.2974, 0.8025, 0.6922], ["O", 0.0289, 0.011, 0.6433], ["N", 0.9953, 0.6788, 0.7018], ["Al", 0.2468, 0.2837, 0.7638], ["Al", 0.5049, 0.324, 0.946], ["Al", 0.55, 0.5066, 0.8921], ["O", 0.9818, 0.7114, 0.7906], ["Si", 0.116, 0.3199, 0.9231], ["Al", 0.9918, 0.6672, 0.6609], ["O", 0.5495, 0.0777, 0.913], ["N", 0.4987, 0.1556, 0.8104], ["N", 0.3556, 0.5701, 0.815], ["Al", 0.3123, 0.5346, 0.7334], ["O", 0.3834, 0.0212, 0.8601], ["N", 0.1283, 0.3545, 0.7763], ["N", 0.8128, 0.7777, 0.8377], ["Al", 0.3189, 0.1214, 0.7987], ["O", 0.3252, 0.6395, 0.6451], ["O", 0.9467, 0.9089, 0.7371], ["Al", 0.8361, 0.5522, 0.7723], ["O", 0.1585, 0.3434, 0.9629], ["O", 0.5281, 0.4915, 0.8518], ["O", 0.1676, 0.8003, 0.9636], ["N", 0.352, 0.1786, 0.9642], ["Al", 0.3456, 0.5165, 0.9446], ["O", 0.5479, 0.548, 0.644], ["Al", 0.7848, 0.007, 0.6674], ["O", 0.822, 0.1679, 0.644], ["O", 0.6664, 0.8131, 0.9596], ["Al", 0.9355, 0.3165, 0.7733], ["O", 0.9257, 0.0957, 0.6908], ["Al", 0.567, 0.4258, 0.7348], ["Al", 0.9896, 0.5001, 0.7161], ["Al", 0.4693, 0.9568, 0.6807], ["O", 0.1865, 0.3545, 0.8503], ["N", 0.6593, 0.3219, 0.6483], ["O", 0.7246, 0.6648, 0.9001], ["Al", 0.2818, 0.6288, 0.6827], ["Si", 0.6351, 0.29, 0.7917], ["O", 0.4662, 0.9755, 0.9634], ["Al", 0.3625, 0.4151, 0.8303], ["O", 0.3094, 0.6789, 0.8609], ["O", 0.0053, 0.4563, 0.8592], ["N", 0.7136, 0.1914, 0.8642], ["N", 0.9825, 0.5031, 0.6466], ["Al", 0.1446, 0.6393, 0.9427], ["O", 0.0337, 0.0133, 0.9618], ["Al", 0.005, 0.2487, 0.7129], ["Si", 0.2275, 0.5218, 0.7886], ["Al", 0.9659, 0.8547, 0.8078], ["O", 0.5888, 0.3007, 0.7582], ["O", 0.4005, 0.4385, 0.7464], ["O", 0.157, 0.9694, 0.8161], ["Si", 0.4022, 0.965, 0.9299], ["O", 0.5249, 0.3723, 0.697], ["Si", 0.174, 0.8149, 0.7119], ["Al", 0.6518, 0.2508, 0.8977], ["O", 0.2434, 0.1087, 0.7627], ["Al", 0.1949, 0.0985, 0.9407], ["O", 0.4414, 0.6594, 0.707], ["O", 0.0361, 0.6624, 0.9132], ["Al", 0.7103, 0.5714, 0.8358], ["N", 0.8012, 0.3035, 0.8012], ["O", 0.4986, 0.1223, 0.6917], ["O", 0.1122, 0.5586, 0.8064], ["Al", 0.4227, 0.7611, 0.8268], ["O", 0.3343, 0.7957, 0.9186], ["N", 0.599, 0.9196, 0.8302], ["Al", 0.773, 0.9299, 0.8253], ["O", 0.9204, 0.0796, 0.8497], ["O", 0.1451, 0.2134, 0.7274], ["Al", 0.105, 0.8436, 0.9011], ["Al", 0.8086, 0.0973, 0.8817], ["O", 0.3276, 0.2906, 0.8025], ["O", 0.8861, 0.1664, 0.748], ["Al", 0.1775, 0.0161, 0.6617], ["Al", 0.3348, 0.6546, 0.8983], ["O", 0.315, 0.6424, 0.9657], ["Si", 0.611, 0.7923, 0.7104], ["O", 0.4772, 0.4772, 0.9633], ["N", 0.7071, 0.846, 0.6423], ["N", 0.1524, 0.4754, 0.7081], ["Al", 0.5572, 0.0688, 0.8388], ["O", 0.8327, 0.6732, 0.6438], ["O", 0.8016, 0.5014, 0.8577], ["N", 0.7213, 0.7379, 0.6936], ["O", 0.8282, 0.2101, 0.9623], ["N", 0.1862, 0.5003, 0.9185], ["Al", 0.2307, 0.8878, 0.8401], ["Al", 0.3498, 0.1399, 0.8858], ["Si", 0.5082, 0.2543, 0.6724], ["Si", 0.8304, 0.3624, 0.9501], ["N", 0.2674, 0.0025, 0.9164], ["O", 0.6186, 0.9289, 0.6905], ["O", 0.8772, 0.9519, 0.7919], ["N", 0.3467, 0.1753, 0.649], ["Al", 0.9695, 0.5793, 0.8786], ["Al", 0.8394, 0.9808, 0.7541], ["O", 0.4942, 0.9766, 0.6427], ["Si", 0.6909, 0.6947, 0.6578], ["N", 0.6754, 0.3562, 0.9633]]}, "definitions": "The barrier for holes is the channel's valence edge less the insulator's, and that for electrons is the insulator's conduction edge less the channel's. By our own rule, the glass's valence edge passes over one filled level for every 20 anions, which in oxides usually puts it 0.2 to 0.7 eV under the highest, and with nitrogen can put it further. Its conduction edge passes over up to as many empty levels that are spread over fewer than ten atoms.", "run_times": ["r²SCAN and HSE06 on the channel's crystal (8 atoms): 8 s on 16 vCPUs (Intel Xeon).", "melt, quench and vibrations of the glass with PET-MAD, 6 runs (127 atoms): 1,505 to 2,962 s each on 4 vCPUs (AMD EPYC, Intel Xeon).", "r²SCAN relaxation of the glass in the DFT code, 6 runs (127 atoms): 155 to 329 s each on 16 vCPUs (Intel Xeon).", "levels of the glass in the DFT code, once with HSE06 and twice with dielectric-dependent PBE0, 6 runs (127 atoms): 204 to 456 s each on 16 vCPUs (Intel Xeon).", "melt and quench of the insulator on the channel with PET-MAD, 10 runs (298 atoms): 850 to 2,720 s each on 16 vCPUs (AMD EPYC, Intel Xeon).", "r²SCAN relaxation of the stack in the DFT code, 10 runs (394 atoms): 168 to 288 s each on 16 vCPUs (Intel Xeon)."]}